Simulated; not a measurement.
{"formula": "LiRhPtGa", "space_group": "F-43m", "property": "relaxed structure and formation energy", "method": {"name": "r²SCAN", "program": "our DFT code", "known_error": "On alloys and other crystals with few anions or none in our tests, it missed measured formation enthalpies by 0.05 eV per atom and volumes by 1.5% on average. Its competing phases and elements may have used any of our builds. Put on one zero, their energies agreed within 0.13 meV per atom in nine of ten, but about one magnetic run in fifty ended in another state."}, "notes": ["A learned potential took the relaxation's first steps, and DFT finished it. No distortion of lower symmetry was looked for, except any that an order of spins or orbitals brings, so the crystal may be unstable against one.", "The values with spin–orbit coupling rest on a further run, with no atom moved. All the others leave it out. In our tests on six compounds, our DFT code and VASP differed by 0.01 eV per atom on average in the coupling's effect on the formation energy.", "The hull is built from a list of measured and predicted phases of these elements, in the same method. Most of those were relaxed by a learned potential and then loosely by DFT, which in a few left the potential's cell as it was.", "In our tests the cohesive energies of 22 transition metals missed by 0.4 eV per atom on average, and a compound carries its elements' errors in proportion.", "The states at the Fermi level are averaged over about 0.1 eV.", "The formation energy is relative to bcc Li, fcc Rh, fcc Pt and α-Ga.", "Our list of phases has no other structure of this formula, so none was compared."], "structure": {"cell": {"a": 5.929}, "sites": [["Li", "4a", 0, 0, 0], ["Rh", "4c", 0.25, 0.25, 0.25], ["Pt", "4d", 0.75, 0.75, 0.75], ["Ga", "4b", 0.5, 0.5, 0.5]], "relaxed_in": "r²SCAN", "before_relaxation": {"source": "a calculated one from the Alexandria database", "space_group": "F-43m", "cell": {"a": 5.99}, "sites": [["Li", "4a", 0, 0, 0], ["Rh", "4c", 0.25, 0.25, 0.25], ["Pt", "4d", 0.75, 0.75, 0.75], ["Ga", "4b", 0.5, 0.5, 0.5]]}}, "values": {"formation_energy_eV_per_atom": -0.735, "energy_above_hull_meV_per_atom": 0, "cohesive_energy_eV_per_atom": 4.62, "band_gap_eV": 0.0, "states_at_fermi_level_per_eV_per_atom": 0.27, "unenhanced_sommerfeld_coefficient_mJ_per_K2_per_mol_of_atoms": 0.63, "density_g_per_cm3": 11.94, "volume_Å3_per_atom": 13.03, "magnetic_order": "none", "formation_energy_with_spin_orbit_eV_per_atom": -0.719, "band_gap_with_spin_orbit_eV": 0.0, "states_at_fermi_level_with_spin_orbit_per_eV_per_atom": 0.27, "dimensions_of_bonding": 3, "is_polar": false, "nearest_neighbours_Å": {"Li–Pt": 2.57, "Li–Rh": 2.57, "Rh–Ga": 2.57}, "neighbours": {"Li": "4 Rh at 2.57 Å, 4 Pt at 2.57 Å and 6 Ga at 2.96 Å", "Rh": "4 Li at 2.57 Å, 4 Ga at 2.57 Å and 6 Pt at 2.96 Å", "Pt": "4 Li at 2.57 Å, 4 Ga at 2.57 Å and 6 Rh at 2.96 Å", "Ga": "4 Rh at 2.57 Å, 4 Pt at 2.57 Å and 6 Li at 2.96 Å"}, "lowest_mixture_of_other_formulas": [{"formula": "LiRh6Ga5", "space_group": "Immm", "share_of_atoms": 0.5, "formation_energy_eV_per_atom": -0.759, "structure_is_from": "Alexandria"}, {"formula": "LiPt", "space_group": "P-6m2", "share_of_atoms": 0.333, "formation_energy_eV_per_atom": -0.641, "structure_is_from": "the Materials Project"}, {"formula": "LiPt2Ga", "space_group": "I4/mmm", "share_of_atoms": 0.167, "formation_energy_eV_per_atom": -0.793, "structure_is_from": "OQMD"}], "energy_above_that_mixture_meV_per_atom": -10}, "notes_on_the_results": {"notes": ["The relaxed crystal is itself among the listed phases, one from Alexandria.", "No lower state came from starting with parallel spins."]}, "run_times": {"relaxation_and_ground_state": ["The learned potential PET-MAD, first guess at the structure, which DFT may not use (4 atoms): 18 s on 4 vCPUs (AMD EPYC).", "Our DFT code, r²SCAN single point, 4 runs (4 atoms): from 5 s (9×9×9 k-mesh, light settings) to 9 s (9×9×9 k-mesh, spin-polarised, light settings) on 4 vCPUs (Intel Xeon), summing to 29 s.", "Our DFT code, r²SCAN relaxation, 2 runs (4 atoms): 10 s (9×9×9 k-mesh, 4 steps) and 17 s (16×16×16 k-mesh, 5 steps) on 4 vCPUs (Intel Xeon).", "Our DFT code, r²SCAN single point with band energies (4 atoms, 1,024 k-points, bands at 145 k-points): 14 s on 4 vCPUs (Intel Xeon).", "Our DFT code, r²SCAN single point with density of states (4 atoms, 14×14×14 k-mesh): 17 s on 4 vCPUs (Intel Xeon).", "Our DFT code, r²SCAN+SOC single point with density of states (4 atoms, 14×14×14 k-mesh): 16 s on 16 vCPUs (Intel Xeon).", "Together these used 11 vCPU-minutes."]}}